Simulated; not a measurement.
{"formula": "C18H9BF10N2", "space_group": "P-1", "property": "relaxed structure and formation energy", "method": {"name": "r²SCAN+rVV10", "program": "dft", "known_error": "On molecular and organic crystals with hydrogen in our tests, none with a Hubbard U, it put 14 formation energies 0.1 eV per atom below their measured enthalpies, and made volumes 5% too small, on average. Its competing phases and elements may have used any of our builds. Put on one zero, their energies agreed within 0.13 meV per atom in nine of ten, but about one magnetic run in fifty ended in another state."}, "notes": ["The hull is built from a list of measured and predicted phases of these elements, in the same method. Most of those were relaxed by a learned potential and then loosely by DFT, which in a few left the potential's cell as it was.", "The formation energy leaves out zero-point energy, which matters with so much hydrogen, and in our tests those of compounds rich in N–H bonds lay 0.06 to 0.19 eV per atom below their measured enthalpies.", "The cohesive energy is relative to free atoms, and not to free molecules.", "An organic compound can lie far above the hull and still keep, since its bonds change only over high barriers.", "The groups are judged by their atoms' distances, and leave out bonds to metals.", "A label such as C1 counts that element's sites, in the structure's order.", "The formation energy is relative to graphite, H₂ molecules, α-rhombohedral B, N₂ molecules and F₂ molecules.", "Our list of phases has no other structure of this formula, so none was compared.", "In a crystal of molecules, the gap in r²SCAN+rVV10 was typically 35 to 45% narrower than by G₀W₀ in our tests."], "values": {"formation_energy_eV_per_atom": -0.532, "energy_above_hull_meV_per_atom": 439, "cohesive_energy_eV_per_atom": 5.15, "band_gap_eV": 3.12, "gap_is_direct": false, "least_direct_gap_eV": 3.14, "density_g_per_cm3": 1.9, "volume_Å3_per_atom": 9.93, "magnetic_order": "none", "covalent_groups_of_non_metals_per_formula_unit": {"C18H9BF10N2": 1}, "dimensions_of_bonding": 0, "is_polar": false, "nearest_neighbours_Å": {"H–N": 1.01, "C–H": 1.08, "H–B": 1.22, "C–N": 1.32, "C–F": 1.33, "C–C": 1.37}, "neighbours": {"C1, C3 and C4": "1 H at 1.08 Å and 2 C at 1.37 to 1.42 Å (C–C–C 119 to 121°)", "C2, C5, C6, C9, C12, C13, C14, C15, C17 and C18": "1 F at 1.33 to 1.35 Å and 2 C at 1.38 to 1.39 Å", "C7": "2 N at 1.32 and 1.37 Å and 1 C at 1.42 Å", "C8": "1 N at 1.36 Å and 2 C at 1.37 and 1.49 Å", "C10 and C16": "2 C at 1.38 to 1.39 Å (114 to 115° apart) and 1 B at 1.62 to 1.64 Å", "C11": "3 H at 1.09 Å and 1 C at 1.49 Å", "H1, H2, H3, H5, H6 and H8": "1 C at 1.08 to 1.09 Å", "H4": "1 N at 1.01 Å, facing 1 F at 2.09 Å (N–H···F 126°)", "H7": "1 N at 1.02 Å, facing 1 F at 2.26 Å (N–H···F 150°)", "H9": "1 B at 1.22 Å", "B": "1 H at 1.22 Å, 1 N at 1.55 Å and 2 C at 1.62 and 1.64 Å", "N1": "1 H at 1.01 Å, 1 C at 1.32 Å and 1 B at 1.55 Å (C–N–B 124°)", "N2": "1 H at 1.02 Å and 2 C at 1.36 and 1.37 Å (C–N–C 125°)", "F1, F2, F3, F4, F5, F6, F7, F8, F9 and F10": "1 C at 1.33 to 1.35 Å"}, "lowest_mixture_of_other_formulas": [{"formula": "C", "share_of_atoms": 0.43}, {"formula": "NH4BF4", "space_group": "Pnma", "share_of_atoms": 0.25, "formation_energy_eV_per_atom": -1.911, "structure_is_from": "the Materials Project"}, {"formula": "NH4(HF)3F", "space_group": "R3c", "share_of_atoms": 0.214, "formation_energy_eV_per_atom": -1.365, "structure_is_from": "the Materials Project"}, {"formula": "CF4", "space_group": "C2/c", "share_of_atoms": 0.098, "formation_energy_eV_per_atom": -2.036, "structure_is_from": "the Materials Project"}, {"formula": "N2", "space_group": "P4_2/mnm", "share_of_atoms": 0.007, "formation_energy_eV_per_atom": -0.047, "structure_is_from": "the Materials Project"}], "energy_above_that_mixture_meV_per_atom": 439}, "structure": {"cell": {"a": 8.215, "b": 10.046, "c": 10.324, "alpha": 99.33, "beta": 91.87, "gamma": 108.49}, "sites": [["C", "2i", 0.0092, 0.049, 0.2825], ["C", "2i", 0.0372, 0.6707, 0.1684], ["C", "2i", 0.0534, 0.1738, 0.3717], ["C", "2i", 0.0925, 0.0392, 0.1659], ["C", "2i", 0.101, 0.6617, 0.0456], ["C", "2i", 0.1215, 0.6397, 0.2718], ["C", "2i", 0.1835, 0.2962, 0.3467], ["C", "2i", 0.221, 0.1563, 0.143], ["C", "2i", 0.2464, 0.6212, 0.0291], ["C", "2i", 0.2682, 0.6003, 0.2614], ["C", "2i", 0.3204, 0.1594, 0.0251], ["C", "2i", 0.3267, 0.593, 0.137], ["C", "2i", 0.3283, 0.7153, 0.6186], ["C", "2i", 0.3784, 0.8396, 0.7126], ["C", "2i", 0.3912, 0.0599, 0.4143], ["C", "2i", 0.4134, 0.6962, 0.5065], ["C", "2i", 0.4456, 0.1865, 0.5053], ["C", "2i", 0.4801, 0.0469, 0.3037], ["H", "2i", -0.0098, 0.1826, 0.4613], ["H", "2i", 0.0575, 0.9415, 0.094], ["H", "2i", 0.0915, 0.0437, 0.6979], ["H", "2i", 0.1663, 0.4277, 0.5045], ["H", "2i", 0.2613, 0.063, 0.9522], ["H", "2i", 0.3268, 0.2524, 0.9809], ["H", "2i", 0.3618, 0.3654, 0.2186], ["H", "2i", 0.4528, 0.1654, 0.0515], ["H", "2i", 0.4882, 0.5348, 0.3535], ["B", "2i", 0.3587, 0.5595, 0.3871], ["N", "2i", 0.2315, 0.4232, 0.4237], ["N", "2i", 0.2626, 0.2797, 0.2334], ["F", "2i", 0.0193, 0.6883, 0.944], ["F", "2i", 0.0546, 0.65, 0.3891], ["F", "2i", 0.1048, 0.2923, 0.8159], ["F", "2i", 0.1862, 0.6117, 0.6403], ["F", "2i", 0.2562, 0.9501, 0.4327], ["F", "2i", 0.3035, 0.6052, 0.9096], ["F", "2i", 0.2917, 0.8521, 0.819], ["F", "2i", 0.3552, 0.1913, 0.6114], ["F", "2i", 0.4305, 0.9271, 0.2137], ["F", "2i", 0.4663, 0.5526, 0.1155]], "relaxed_in": "r²SCAN+rVV10", "before_relaxation": {"source": "a measured one from the Crystallography Open Database", "space_group": "P-1", "cell": {"a": 8.435, "b": 10.315, "c": 10.496, "alpha": 100.42, "beta": 91.55, "gamma": 109.41}, "sites": [["C", "2i", 0.0121, 0.0553, 0.2847], ["C", "2i", 0.0432, 0.6712, 0.1766], ["C", "2i", 0.0556, 0.1792, 0.3715], ["C", "2i", 0.0929, 0.0432, 0.1694], ["C", "2i", 0.1032, 0.6639, 0.0557], ["C", "2i", 0.124, 0.6379, 0.2755], ["C", "2i", 0.1833, 0.2997, 0.345], ["C", "2i", 0.217, 0.1572, 0.1447], ["C", "2i", 0.2408, 0.6218, 0.0354], ["C", "2i", 0.2651, 0.5977, 0.2619], ["C", "2i", 0.3136, 0.1596, 0.028], ["C", "2i", 0.3185, 0.5913, 0.1385], ["C", "2i", 0.3353, 0.7158, 0.6144], ["C", "2i", 0.3871, 0.8389, 0.7072], ["C", "2i", 0.3897, 0.0647, 0.4194], ["C", "2i", 0.4147, 0.695, 0.5025], ["C", "2i", 0.4461, 0.19, 0.5095], ["C", "2i", 0.4739, 0.0505, 0.3101], ["H", "2i", 0.0014, 0.1855, 0.4494], ["H", "2i", 0.0609, 0.9561, 0.1094], ["H", "2i", 0.0742, 0.0245, 0.6981], ["H", "2i", 0.1685, 0.4274, 0.4852], ["H", "2i", 0.2696, 0.0677, 0.9691], ["H", "2i", 0.3015, 0.2317, 0.9831], ["H", "2i", 0.3416, 0.3497, 0.2146], ["H", "2i", 0.4331, 0.1809, 0.055], ["H", "2i", 0.4742, 0.5344, 0.3493], ["B", "2i", 0.3562, 0.5591, 0.3835], ["N", "2i", 0.2309, 0.4258, 0.4206], ["N", "2i", 0.2587, 0.2816, 0.2337], ["F", "2i", 0.0254, 0.6947, 0.9582], ["F", "2i", 0.0603, 0.6468, 0.3921], ["F", "2i", 0.092, 0.2895, 0.8032], ["F", "2i", 0.1964, 0.6139, 0.6374], ["F", "2i", 0.2562, 0.9571, 0.4381], ["F", "2i", 0.2952, 0.6078, 0.9166], ["F", "2i", 0.3036, 0.8528, 0.8129], ["F", "2i", 0.3594, 0.196, 0.6152], ["F", "2i", 0.4226, 0.9308, 0.2212], ["F", "2i", 0.4516, 0.5495, 0.1121]]}}, "measured": ["Measured at 150 K: a = 8.435 Å, b = 10.315 Å, c = 10.496 Å, α = 100.42°, β = 91.55° and γ = 109.41° (Caputo et al., Dalton transactions, 2012; COD 7017985). The relaxed volume is 5.8% smaller. In the measured cell, the relaxed fractional coordinates put every atom but H within 0.17 Å of its measured place, and every H within 0.27 Å. A measured place of H is often rough, above all where it was found with X-rays, which hardly see H and put it too near the atom that it is bonded to."], "notes_on_the_results": {"notes": ["DFT reaches this structure both by itself and after a learned potential has taken the relaxation's first steps. No distortion of lower symmetry was looked for, except any that an order of spins or orbitals brings, so the crystal may be unstable against one.", "Its volume ends 6% smaller than in the measured structure from which it began. The calculation leaves out thermal and zero-point expansion.", "The strongest bonds, judged by their lengths, form separate C₁₈H₉BN₂F₁₀ groups, and the shortest contact between those is H–F at 2.15 Å. Between atoms other than H it is F–F at 2.60 Å.", "No moments survive from a start with parallel spins.", "The band gap is indirect, from the zone-boundary point k = (0, 0.5, 0) to the zone-boundary point k = (0.5, −0.5, 0.5). The least direct gap lies at a point near k = (−0.15, 0.38, 0.32). Here k is in the reciprocal axes of the conventional cell."]}, "run_times": {"relaxation_and_ground_state": ["The learned potential PET-MAD, first guess at the structure, which DFT may not use (80 atoms): 69 s on 4 vCPUs (Intel Xeon).", "r²SCAN+rVV10 single point, 2 runs (80 atoms, 12 k-points, spin-polarised): 24 to 28 s each on 16 vCPUs (Intel Xeon).", "r²SCAN+rVV10 relaxation, 4 runs (80 atoms): from 26 s (8 k-points, 6 steps) to 77 s (12 k-points, 14 steps) on 16 vCPUs (Intel Xeon), summing to 3.6 min.", "r²SCAN+rVV10 single point with band energies, 3 runs (80 atoms, 18 k-points): from 23 s (bands at 30 k-points) to 85 s (bands at 70 k-points) on 16 vCPUs (Intel Xeon), summing to 2.5 min.", "Together these used 1.9 vCPU-hours."]}}